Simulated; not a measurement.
{"formula": "Mg8Ir2Zn", "space_group": "C2/m", "property": "orbital make-up of the electronic states", "method": {"name": "r²SCAN, with Löwdin's projections of the states", "program": "our DFT code", "known_error": "In our tests on 61 crystals, our DFT code and VASP agreed within 0.05 eV on a centre and 1 point on a share nine times in ten, but another choice of orbitals often changes a share by 10 to 60% of itself, and typically moves a centre by 0.1 eV, or by 0.3 for an early metal's d and 0.7 for a metal's p."}, "notes": ["Our DFT code projects the states on free atoms' orbitals, made orthogonal by Löwdin's method, and our own script averages over energy, so counts and shares are approximate.", "A shell's centre is the mean energy of the middle 80% of its filled states, over all its element's atoms, and its marks are the means around their 10% and 90% points. Its count includes its share of the bonds, so a formally empty shell has one too.", "In our tests against measurement (in arXiv:1505.05245 and arXiv:2007.11150), r²SCAN put the d states of Zn and Cd 1.6 to 3.2 eV too high.", "Energies are from the Fermi level, and states are counted down to −12 eV, or −17 for Zn 3d. A shell may have gaps between its marks, so its centre is a mean and needn't be a level. Weight in a distant band can pull a mark far out, and the centre too.", "Densities of states are of both spins, and are converged to about 5%, except beside narrow peaks and in dips. Those at the Fermi level are averaged over about 0.1 eV, so beside a steep edge they take in its tail.", "These states are calculated without spin–orbit coupling, which would split Ir 5d."], "caution": "Some of these results are doubtful; see the notes after them.", "values": {"filled_shells": {"Ir 5d": {"electrons_per_atom": 8.8, "centre_eV": -2.29, "lower_mark_eV": -3.5, "upper_mark_eV": -1.2}, "Zn 3d": {"electrons_per_atom": 10.0, "centre_eV": -7.38, "lower_mark_eV": -7.4, "upper_mark_eV": -7.3}}, "states_at_the_fermi_level_per_eV_per_atom": 0.25, "mean_states_per_eV_per_atom_in_ranges_from_the_fermi_level": {"−1.5 to 0 eV": 0.43, "−0.3 to 0 eV": 0.3, "0 to 0.3 eV": 0.26, "0 to 1.5 eV": 0.3}, "shares_at_the_fermi_level_percent": {"Ir 5d": 15, "the rest": 84}, "states_at_the_fermi_level_per_eV_per_atom_of_its_element": {"Ir 5d": 0.21, "Zn 3d": 0.003}}, "structure": {"cell": {"a": 14.461, "b": 4.439, "c": 6.748, "beta": 112.88}, "sites": [["Mg", "4i", 0.1208, 0, 0.4512], ["Mg", "4i", 0.1761, 0, 0.9166], ["Mg", "4i", 0.3321, 0, 0.7653], ["Mg", "4i", 0.4663, 0, 0.2676], ["Ir", "4i", 0.2956, 0, 0.3389], ["Zn", "2a", 0, 0, 0]], "relaxed_in": "r²SCAN", "starting_structure": "a calculated one from the Alexandria database"}, "ground_state": {"method": "r²SCAN", "program": "our DFT code", "energy_above_hull_meV_per_atom": 55, "magnetic_order": "none"}, "notes_on_the_results": {"notes": ["Within 1.5 eV of the Fermi level the density of states, per eV and atom and averaged over about 0.1 eV, is highest (0.73) at the lower end of that range. Within 1.5 eV of the Fermi level it is lowest (0.24) at +0.05 eV.", "The rest of the states lies in shells that aren't named, such as most elements' outer s, or in no orbital, as between the atoms. At the Fermi level it is so large that the named shells are a poor description. Most metals' empty p shells aren't projected on, so their neighbours' counts and shares take in part of that weight."]}, "run_times": {"this_property": ["Our DFT code, r²SCAN single point with density of states (11 atoms, 486 k-points, 2,816-point k-mesh for the density of states): 64 s on 16 vCPUs (AMD EPYC)."]}}